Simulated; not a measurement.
{"formula": "V4O7F5", "space_group": "P1", "property": "electric field gradients and quadrupole couplings", "method": {"name": "r²SCAN+U (U = 1 eV on V)", "program": "dft", "known_error": "In our tests on 74 crystals, none a known magnet or with a U, 83 quadrupole couplings lay typically 10% from the measured ones, but small ones can be far off, and in four salts with nearly degenerate d orbitals Fe's Mössbauer splittings were mostly 1.6 to 3 times too large."}, "notes": ["The gradients are for atoms at rest. Vzz is the tensor's principal value of largest size. A coupling is the size of eQVzz/h, for the isotope's tabulated quadrupole moment Q (Stone, IAEA, INDC(NDS)-0833, 2021). A site's number counts its element's sites in the structure's order.", "The gradients are those of the magnetic state, whose order, uneven filling of the orbitals or slight distortion can give a site a gradient or an asymmetry that the structure's symmetry forbids. Where it makes a site's atoms differ, the largest is given. An NQR line leaves out the hyperfine field of that order, which would split it.", "The remaining notes are on the crystal's structure and ground state.", "r²SCAN+U can choose the wrong magnetic order, or give one to a crystal that really has none.", "A U can give moments to a compound with one d electron that really has none, as it does the metal SrVO₃, and VO₂, whose ions really pair."], "caution": "Some of these results are doubtful; see the notes after them.", "structure": {"cell": {"a": 5.186, "b": 5.2, "c": 8.892, "alpha": 105.43, "beta": 90.92, "gamma": 119.62}, "sites": [["V", "1a", 0, 0, 0], ["V", "1a", 0.1694, 0.4792, 0.7597], ["V", "1a", 0.4871, 0.9895, 0.4956], ["V", "1a", 0.7583, 0.4908, 0.2599], ["O", "1a", 0.1111, 0.7479, 0.9415], ["O", "1a", 0.1046, 0.7447, 0.3668], ["O", "1a", 0.1527, 0.232, 0.8924], ["O", "1a", 0.6039, 0.7534, 0.4329], ["O", "1a", 0.6355, 0.2365, 0.3873], ["O", "1a", 0.8116, 0.2662, 0.6783], ["O", "1a", 0.8042, 0.2651, 0.1125], ["F", "1a", 0.2792, 0.7938, 0.6567], ["F", "1a", 0.2887, 0.2522, 0.1841], ["F", "1a", 0.3189, 0.2859, 0.609], ["F", "1a", 0.6209, 0.7589, 0.8707], ["F", "1a", 0.7494, 0.7547, 0.1523]], "relaxed_in": "r²SCAN+U (U = 1 eV on V)", "starting_structure": "a calculated one from the Materials Project"}, "values": {"sites": {"V1": {"Vzz_1e21_V_per_m2": -5.5, "asymmetry": 0.71, "Vzz_axis": "at 45° to its shortest bond (to O)", "isotope": "51V", "quadrupole_coupling_size_MHz": 6.92, "highest_NQR_line_MHz": 1.4}, "V2": {"Vzz_1e21_V_per_m2": 5.72, "asymmetry": 0.29, "Vzz_axis": "towards a neighbouring O", "isotope": "51V", "quadrupole_coupling_size_MHz": 7.2, "highest_NQR_line_MHz": 1.53}, "V3": {"Vzz_1e21_V_per_m2": -4.55, "asymmetry": 0.6, "Vzz_axis": "at 34° to its shortest bond (to O)", "isotope": "51V", "quadrupole_coupling_size_MHz": 5.73, "highest_NQR_line_MHz": 1.18}, "V4": {"Vzz_1e21_V_per_m2": -4.62, "asymmetry": 0.39, "Vzz_axis": "at 24° to its shortest bond (to O)", "isotope": "51V", "quadrupole_coupling_size_MHz": 5.81, "highest_NQR_line_MHz": 1.23}, "O1": {"Vzz_1e21_V_per_m2": -4.12, "asymmetry": 0.31, "isotope": "17O", "quadrupole_coupling_size_MHz": 2.55, "highest_NQR_line_MHz": 0.751}, "O2": {"Vzz_1e21_V_per_m2": -4.84, "asymmetry": 0.65, "isotope": "17O", "quadrupole_coupling_size_MHz": 2.99, "highest_NQR_line_MHz": 0.839}, "O3": {"Vzz_1e21_V_per_m2": -3.47, "asymmetry": 0.4, "isotope": "17O", "quadrupole_coupling_size_MHz": 2.15, "highest_NQR_line_MHz": 0.626}, "O4": {"Vzz_1e21_V_per_m2": -2.51, "asymmetry": 0.8, "isotope": "17O", "quadrupole_coupling_size_MHz": 1.55, "highest_NQR_line_MHz": 0.425}, "O5": {"Vzz_1e21_V_per_m2": -5.66, "asymmetry": 0.44, "isotope": "17O", "quadrupole_coupling_size_MHz": 3.51, "highest_NQR_line_MHz": 1.02}, "O6": {"Vzz_1e21_V_per_m2": 2.4, "asymmetry": 0.46, "isotope": "17O", "quadrupole_coupling_size_MHz": 1.48, "highest_NQR_line_MHz": 0.429}, "O7": {"Vzz_1e21_V_per_m2": -2.16, "asymmetry": 0.47, "isotope": "17O", "quadrupole_coupling_size_MHz": 1.33, "highest_NQR_line_MHz": 0.385}, "F1": {"Vzz_1e21_V_per_m2": 12.0, "asymmetry": 0.06}, "F2": {"Vzz_1e21_V_per_m2": 11.9, "asymmetry": 0.25}, "F3": {"Vzz_1e21_V_per_m2": 11.4, "asymmetry": 0.21}, "F4": {"Vzz_1e21_V_per_m2": 12.4, "asymmetry": 0.06}, "F5": {"Vzz_1e21_V_per_m2": 11.4, "asymmetry": 0.25}}}, "ground_state": {"method": "r²SCAN+U", "program": "dft", "energy_above_hull_meV_per_atom": 11, "magnetic_order": "antiferromagnetic"}, "notes_on_the_results": {"notes": ["By Löwdin's projections, V1's d orbitals hold 3.10 electrons, and dxy + dx²−y² − (dxz + dyz)/2 − dz² is −0.25, with z along the axis of Vzz; V2's d orbitals hold 3.09 electrons, and dxy + dx²−y² − (dxz + dyz)/2 − dz² is +0.41, with z along the axis of Vzz; V4's d orbitals hold 3.13 electrons, and dxy + dx²−y² − (dxz + dyz)/2 − dz² is −0.24, with z along the axis of Vzz. These counts move charge from anions to cations, so they compare only between sites with like neighbours, and to about 0.03 electron. A positive imbalance makes Vzz more positive, but uneven p orbitals, which aren't counted, often outweigh it.", "Where the asymmetry is near 1, Vzz's sign and axis say little.", "The remaining notes are on the crystal's structure and ground state.", "Started from a learned potential's guess instead, DFT relaxes the crystal into another form, with space group P1 and 12.17 Å³ per atom, which is 5 meV per atom lower.", "The electrons with a U may settle in several states, and this is the lowest that a search found in this cell."]}, "run_times": {"this_property": ["r²SCAN+U single point with electric field gradients (32 atoms, 96 k-points, spin-polarised): 74 s on 16 vCPUs (AMD EPYC).", "r²SCAN+U single point (32 atoms, 96 k-points, spin-polarised): 92 s on 16 vCPUs (AMD EPYC).", "Together these used 44 vCPU-minutes."]}}